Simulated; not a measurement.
{"property": "capture of carriers at a defect's level", "host": "rock-salt MgO", "formula": "MgO", "space_group": "Fm-3m", "defect": "Re on a site of Mg", "symbol": "Re_Mg", "level": "(+2/+1)", "series": ["Capture at the levels of Re_Mg in rock-salt MgO", "Capture at the (+2/+1) level of Re_Mg in rock-salt MgO, alone and with a neighbouring defect", "Capture at the (+2/+1) level of defects on a site of Mg in rock-salt MgO", "Capture at the (+2/+1) level of Re on a cation's site, in several hosts"], "method": "Every value is calculated by DFT, and not measured, in our plane-wave PAW DFT code. Each is under its method's name: the screened hybrid HSE06; DD-r²SCAN, which is r²SCAN with a share of 1/ε∞ = 0.333 of unscreened exact exchange; the middle-range hybrid HISS; or plain r²SCAN, whose gap is too narrow. The cell has 160 sites, on r²SCAN's lattice, with one mean-value k-point and smooth cutoffs centred on 510 eV (HSE06 and HISS) and 540 eV (DD-r²SCAN and r²SCAN). Each charge's start came from a search of many sites, shapes and spins in r²SCAN and HSE06. HSE06 relaxed those starts. To find two states that a downhill path joins, one charge's structure is then given the other charge and relaxed. Each method relaxed both states at those spins, and followed each along the line through the minima, with closed shells kept unpolarised. Lower electronic states were searched for at both minima's structures, and not at the other points. The points take a looser SCF tolerance than the default, which moved a test's energy by under 0.2 meV. Where the carrier leaves its orbital on the defect, the difference of the two curves is extended as a straight line. Levels have Kumagai and Oba's correction (Phys. Rev. B 89, 195205), and count from that method's own band edges. The ions beyond the cell are added, as a second vibration that a point charge displaces, to the relaxation energies, Huang–Rhys factors, light, barriers and cross-sections. Cross-sections follow Alkauskas, Yan and Van de Walle (Phys. Rev. B 90, 075202), on each method's anharmonic curves. All take HSE06's electron–phonon coupling with the bands within 26 meV of the edge, uncorrected for the cell's charge, and a point charge's Sommerfeld factor at HSE06's harmonic mean mass. That analysis is by our own code. There is no spin–orbit coupling, dispersion term, vibrational entropy or narrowing of the gap by vibrations.", "lab_check": {"result": "This kind missed most of the marks that were set before it was compared with measurements. Only its levels passed. The figures are HSE06's, mostly for Si, Ge and GaN, and no gate oxide or silicon nitride was checked.", "levels": "Passed in HSE06 and DD-r²SCAN, and missed in the other two. 55 of 57 were found, and missed by 0.13 eV on average (10% of the gap), and by up to 0.67. DD-r²SCAN's missed by 0.13, HISS's by 0.18 and r²SCAN's by 0.28. Differences within a host missed by 0.14 eV, which is 90% of their mean size, though those over 0.2 eV had the right sign in 93% of pairs. The only three in oxides (Ga₂O₃ and ZnO) were all about 0.4 eV too shallow (34 to 71% of their depth). HSE06's gaps of GaN and AlN are 8% too narrow, and the other hybrids' 5 to 16% too wide. Oxides' gaps may be further off.", "relaxation_energies": "Missed. 20 were too large by 0.17 eV on average (53% of the measured mean), as an offset and not a factor, and the other hybrids' were larger still. In GaN about 0.07 eV of that comes from how the measured ones are defined. Changes within a host were good to 28%, and those over 0.1 eV had the right sign in 96% of pairs. Ten phonon energies were 37% too low, largely as they leave out the ions beyond the cell.", "light": "Missed. All 16 energies were too low, by 0.45 eV on average (17%; DD-r²SCAN's missed by 12% and HISS's by 11%) and by up to 1.3 in ZnO, though changes over 0.2 eV within a host all had the right sign. Ten widths in GaN were within 11% on average, but their order was unreliable.", "cross_sections": "Missed badly. 30 of 44 got a value. The 16 that release under three times their relaxation energy were off by a median factor of 10, and by up to 10⁵. The other 14 were off by a median factor of about 6,000, and by up to 10¹⁰ or more, nearly all too low, as were all 7 at attractive centres.", "barriers": "Missed. The cross-sections' own had a value for only 11, which missed by 0.02 eV on average, or as much as their size. Of the 16 classical barriers on the curves, 8 were under 0.1 eV, and the rest were 0.12 to 2.3 eV. So a high barrier or a small cross-section here doesn't show that the real capture is slow."}, "known_error": "A random sample, of 69 levels of 25 defects, was repeated in HSE06 in a cell about twice as large, at one k-point. In gaps over 2 eV the levels moved by 0.3% of the gap on average, the relaxation energies by 1.5% of their mean and the barriers by 5% of theirs. In narrower gaps those were 1.3%, 7% and 27%, the last mostly in a few cases. Cross-sections typically moved under twofold, but at worst by over 10⁵ (in Ge). By the later, fuller set of those repeats, about one in nine distances between the minima, and one in seven Huang–Rhys factors, moved by 10% or more. Searching 26 crossings in all coordinates changed their barriers by about 20% of their mean, and lowered 5 by over 0.1 eV. In a small cell, VASP's HSE06 repeated 172 sums of the two relaxation energies to 0.3% of their mean in the wider gaps, and to 0.5% in the narrower. In one more it ended in another electronic state, and was 55% higher. A barrier that rests on an extended curve is rough. Searching 47 defects again, with three times the random moves, found a state that was over 0.1 eV lower at 5 of their 154 stable charges (3%), all in oxides.", "definitions": "Q is the mass-weighted distance along the straight line from the higher charge's minimum (x = 0) to the lower's (x = 1). A charge's relaxation energy is its energy at the other's structure above its own minimum. Its phonon energy is from the cell's curvature along Q about that minimum, and its Huang–Rhys factor counts the phonons in its relaxation. A barrier on the curves is the least classical energy at which the two states meet, with the carrier at its band's edge. Tunnelling or a crossing off the line can make a real activation energy far lower, and a repulsive centre's field adds to it. Marcus's is (released − λ)²/4λ, for the mean relaxation energy λ, where the two are within twofold. A capture is inverted if it releases more than the final charge's relaxation energy. Light's energies are vertical ones, between the level and that band's edge. They're given where they lie in the gap and both charges keep the carrier on the defect, and don't show that it glows. A width is at half height, for a Gaussian. It takes one vibration along the line for all those in the cell, and so is narrower than they would give wherever soft and stiff ones both take part. A cross-section is for direct capture by many phonons alone, into one final structure, and is the coefficient over √(3kT/m), with the density-of-states mass. It leaves out capture through excited or hydrogen-like states, other vibrations, Auger capture and light, so a real one can be far larger. The carrier is taken to be in its band, though many oxides trap holes by themselves. A host's atom between the sites, with an empty site beside it, has sometimes just swung aside by about 1 Å, with its bonds whole. A small v is a vacancy.", "notes_with_values_in_HSE06_unless_they_name_another_method": ["Some of these results are doubtful; see the notes after them."], "band_gap_eV": {"HSE06": 6.54, "DD-r²SCAN": 8.62, "HISS": 7.81, "r²SCAN": 5.69}, "level_above_valence_band_eV": {"HSE06": 3.63, "DD-r²SCAN": 4.72, "HISS": 4.21, "r²SCAN": 2.92}, "distance_between_the_minima_u½Å": {"HSE06": 1.06, "DD-r²SCAN": 1.08, "HISS": 1.07, "r²SCAN": 1.05}, "longest_move_of_an_atom_Å": {"HSE06": 0.1, "DD-r²SCAN": 0.1, "HISS": 0.1, "r²SCAN": 0.1}, "part_of_each_relaxation_energy_from_ions_beyond_the_cell_eV": 0.42, "states": [{"charge": 2, "net_spin_μB": 3, "structure_in_HSE06": "One Re lies on a 6-fold site of Mg, with 6 O at 2.04 Å.", "relaxation_energy_eV": {"HSE06": 1.22, "DD-r²SCAN": 1.29, "HISS": 1.29, "r²SCAN": 1.18}, "phonon_energy_meV": {"HSE06": 79, "DD-r²SCAN": 80, "HISS": 81, "r²SCAN": 78}, "Huang_Rhys_factor": {"HSE06": 15.0, "DD-r²SCAN": 16.0, "HISS": 15.0, "r²SCAN": 15.0}}, {"charge": 1, "net_spin_μB": 2, "structure_in_HSE06": "One Re lies on a 6-fold site of Mg, with 6 O at 2.06 to 2.13 Å.", "relaxation_energy_eV": {"HSE06": 1.21, "DD-r²SCAN": 1.29, "HISS": 1.28, "r²SCAN": 1.17}, "phonon_energy_meV": {"HSE06": 77, "DD-r²SCAN": 78, "HISS": 79, "r²SCAN": 76}, "Huang_Rhys_factor": {"HSE06": 15.0, "DD-r²SCAN": 16.0, "HISS": 16.0, "r²SCAN": 15.0}}], "electron_capture": {"reaction": "Re_Mg(+2) + e⁻ → Re_Mg(+1)", "centre": "attractive", "energy_released_eV": {"HSE06": 2.91, "DD-r²SCAN": 3.9, "HISS": 3.6, "r²SCAN": 2.77}, "barrier_rests_on_an_extended_curve_in": "HSE06, DD-r²SCAN, HISS and r²SCAN", "Marcus's_barrier_eV": {"HSE06": 0.59, "DD-r²SCAN": 1.32, "HISS": 1.04, "r²SCAN": 0.54}, "emitted_light_eV": {"HSE06": 1.7, "DD-r²SCAN": 2.61, "HISS": 2.32, "r²SCAN": 1.6}, "its_width_at_0_K_eV": {"HSE06": 0.71, "r²SCAN": 0.7}, "absorbed_light_that_frees_the_carrier_eV": {"HSE06": 4.13, "DD-r²SCAN": 5.19, "HISS": 4.89, "r²SCAN": 3.95}, "doubts_on_the_cross_section": "The coupling along the line is very weak, as it is where symmetry forbids it, so other vibrations, or a band just past the edge, may carry the capture. An attractive centre often captures much faster through its hydrogen-like states.", "direct_multiphonon_cross_section_at_300_K_cm²": {"HSE06": 3.3e-24, "DD-r²SCAN": "under 1e-24", "HISS": "under 1e-24", "r²SCAN": 7.8e-24}, "in_HSE06": {"coupling_eV_per_u½Å": 0.0001, "coupling_taken_at": "Re_Mg(+1)", "Sommerfeld_factor_at_300_K": 20.0, "coefficient_at_300_K_cm³_per_s": 6.4e-17, "cross_section_cm²": {"150 K": 4.1e-24, "450 K": 5.5e-24}, "its_activation_energy_near_300_K_eV": 0.02}}, "hole_capture": {"reaction": "Re_Mg(+1) + h⁺ → Re_Mg(+2)", "centre": "repulsive", "energy_released_eV": {"HSE06": 3.63, "DD-r²SCAN": 4.72, "HISS": 4.21, "r²SCAN": 2.92}, "Marcus's_barrier_eV": {"HSE06": 1.21, "DD-r²SCAN": 2.29, "HISS": 1.67, "r²SCAN": 0.65}, "emitted_light_eV": {"HSE06": 2.41, "DD-r²SCAN": 3.43, "HISS": 2.92, "r²SCAN": 1.74}, "its_width_at_0_K_eV": {"HSE06": 0.73, "DD-r²SCAN": 0.76, "HISS": 0.76, "r²SCAN": 0.72}, "absorbed_light_that_frees_the_carrier_eV": {"HSE06": 4.84, "DD-r²SCAN": 6.01, "HISS": 5.49, "r²SCAN": 4.1}, "doubts_on_the_cross_section": "The coupling along the line is very weak, as it is where symmetry forbids it, so other vibrations, or a band just past the edge, may carry the capture. The coupling is that of one of several orbitals of nearly the same energy, so the carrier's own may differ.", "direct_multiphonon_cross_section_at_300_K_cm²": {"HSE06": "under 1e-24", "DD-r²SCAN": "under 1e-24", "HISS": "under 1e-24", "r²SCAN": "under 1e-24"}, "in_HSE06": {"coupling_eV_per_u½Å": 0.0, "coupling_taken_at": "Re_Mg(+2)", "Sommerfeld_factor_at_300_K": 0.0013}}, "agreement_between_methods": {"the_level_lies": {"in the gap's upper half": "HSE06, DD-r²SCAN, HISS and r²SCAN"}, "the_lower_barrier_on_the_curves_is": {"the electron's": "HSE06, DD-r²SCAN, HISS and r²SCAN"}, "the_electron's_capture_is": {"inverted": "HSE06, DD-r²SCAN, HISS and r²SCAN"}, "the_hole's_capture_is": {"inverted": "HSE06, DD-r²SCAN, HISS and r²SCAN"}, "range_of_λ_among_the_hybrids_as_percent_of_its_mean": 6}, "atoms_in_HSE06": {"orbital_that_takes_the_carrier": "By Löwdin's projections at x = 0.5 and one k-point, which can make like atoms differ, it has 80% on Re1 (mostly d), and 0% on the half of the atoms that is furthest from the defect.", "bonds_and_near_distances_that_change_most_Å_from_+2_to_+1": ["Mg4–O5 2.224 → 2.106", "O6–Mg3 2.224 → 2.106", "O1–Mg2 2.223 → 2.105", "Mg1–O3 2.222 → 2.105", "O5–Re1 2.036 → 2.131", "O6–Re1 2.036 → 2.131"], "columns": "atom | place at x = 0, in Å from the defect's middle | move to x = 1, in Å | moments at x = 0 and 1, in μB | Bader charges likewise", "nearest_atoms": ["Re1 | 0.00 0.00 0.00 | 0.00 0.00 0.00 | 2.22 1.52 | 2.19 1.66", "O1 | 2.04 0.00 0.00 | 0.10 0.00 0.00 | 0.10 0.04 | -1.55 -1.60", "O2 | 0.00 0.00 -2.04 | 0.00 0.00 -0.02 | 0.10 0.10 | -1.55 -1.58", "O3 | -2.04 0.00 0.00 | -0.10 0.00 0.00 | 0.10 0.04 | -1.55 -1.60", "O4 | 0.00 0.00 2.04 | 0.00 0.00 0.02 | 0.10 0.10 | -1.55 -1.58", "O5 | 0.00 2.04 0.00 | 0.00 0.10 0.00 | 0.10 0.04 | -1.55 -1.60", "O6 | 0.00 -2.04 0.00 | 0.00 -0.10 0.00 | 0.10 0.04 | -1.55 -1.60", "Mg1 | -4.26 0.00 0.00 | 0.02 0.00 0.00 | 0.00 0.00 | 1.74 1.74", "Mg2 | 4.26 0.00 0.00 | -0.02 0.00 0.00 | 0.00 0.00 | 1.74 1.74", "Mg3 | 0.00 -4.26 0.00 | 0.00 0.02 0.00 | 0.00 0.00 | 1.74 1.74", "Mg4 | 0.00 4.26 0.00 | 0.00 -0.02 0.00 | 0.00 0.00 | 1.74 1.74"]}, "curves_in_HSE06": {"columns": "x | Q in u½Å | the cell's energy in eV above its own minimum, of Re_Mg(+2) | of Re_Mg(+1). Brackets mark a point that the curve leaves out, as one charge's electrons are changing their state there or before it, and a dash one that wasn't obtained.", "points": ["-1.68 | -1.79 | 2.615 | –", "-1.25 | -1.33 | 1.412 | –", "-0.84 | -0.89 | 0.610 | –", "-0.41 | -0.44 | 0.146 | (1.518)", "0.00 | 0.00 | 0.000 | 0.787", "0.25 | 0.27 | 0.051 | 0.449", "0.50 | 0.53 | 0.203 | 0.199", "0.75 | 0.80 | 0.453 | 0.050", "1.00 | 1.06 | 0.796 | 0.000", "1.42 | 1.51 | 1.581 | 0.138", "1.87 | 1.99 | 2.716 | 0.599", "2.34 | 2.48 | 4.173 | 1.402", "2.82 | 2.99 | 6.015 | 2.605"]}, "host_crystal": {"primitive_cell_Å": ["2.1019 -2.1019 0.0000", "-2.1019 0.0000 -2.1019", "2.1019 2.1019 0.0000"], "supercell_matrix": [[1, 4, 5], [-1, -2, 3], [3, -2, -1]], "nearest_image_Å": 12.6, "means_over_directions_in_r²SCAN": {"optical_permittivity": 3.01, "static_permittivity": 9.8, "mean_longitudinal_optical_phonon_meV": 89}, "masses_of_one_band_and_valley_in_HSE06": {"electron": {"density_of_states": 0.36, "harmonic_mean": 0.36}, "hole": {"density_of_states": 2.3, "harmonic_mean": 0.86}}}, "notes_on_the_results": {"notes_with_values_in_HSE06_unless_they_name_another_method": ["In DD-r²SCAN and HISS the carrier changes its orbital on the defect between the minima. The curves keep to one orbital, so barriers beyond that change are less sure."]}, "run_times": ["HSE06 relaxation and search for lower electronic states in our DFT code, 3 runs (160 atoms): 27 to 40 s each on one H100.", "HSE06 in our DFT code: both charges' relaxations, the points of both curves, and the searches for lower electronic states (160 atoms): 270 s on one H100.", "HSE06 relaxation of the perfect supercell, and band edges in the primitive cell, in our DFT code (160 atoms): 14 s on one H200.", "HSE06 electron–phonon couplings with the band edges in our DFT code (160 atoms): 156 s on one H100.", "DD-r²SCAN in our DFT code: both charges' relaxations, the points of both curves, and the searches for lower electronic states (160 atoms): 346 s on one H100.", "DD-r²SCAN relaxation of the perfect supercell, and band edges in the primitive cell, in our DFT code (160 atoms): 20 s on one H200.", "HISS in our DFT code: both charges' relaxations, the points of both curves, and the searches for lower electronic states (160 atoms): 331 s on one H100.", "HISS relaxation of the perfect supercell, and band edges in the primitive cell, in our DFT code (160 atoms): 35 s on one H200.", "r²SCAN in our DFT code: both charges' relaxations, the points of both curves, and the searches for lower electronic states (160 atoms): 1,077 s on 32 vCPUs (AMD EPYC 9755).", "r²SCAN relaxation of the perfect supercell, and band edges in the primitive cell, in our DFT code (160 atoms): 13 s on 32 vCPUs (AMD EPYC)."]}